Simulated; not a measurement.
{"formula": "Rb2BaMo2O8", "space_group": "R-3m", "property": "Bader charges", "method": {"name": "r²SCAN, with Bader's analysis of the density", "program": "our DFT code", "known_error": "In our tests on over 100 crystals, our DFT code's and VASP's mean charges of an element differed by 0.01 e in the median, and by about 0.3 e at most, in perchlorates, where our DFT code's match a calculation with all the electrons."}, "notes": ["A Bader charge is not an oxidation state: in a salt it's usually smaller, and in an alloy it also counts how the atoms share the space.", "Our own script averages the atoms' charges, and gives any maximum of the density on a bond between two like atoms of a non-metal or metalloid to those atoms.", "The remaining notes are on the crystal's structure and ground state.", "In a wide-gap oxide of Ti, V, Nb, Ta, Mo or W, the gap in r²SCAN is typically 0 to 15% below the measured edge of absorption, by our tests."], "structure": {"cell": {"a": 6.072, "c": 22.213}, "sites": [["Rb", "6c", 0, 0, 0.1965], ["Ba", "3a", 0, 0, 0], ["Mo", "6c", 0, 0, 0.4013], ["O", "6c", 0, 0, 0.3221], ["O", "18h", 0.1597, 0.8403, 0.5733]], "relaxed_in": "r²SCAN", "starting_structure": "a calculated one from the Materials Cloud three-dimensional crystals database, as copied in the data set Massive Atomic Diversity"}, "values": {"mean_charges_e": {"Rb": 0.89, "Ba": 1.69, "Mo": 2.66, "O": -1.1}, "mean_basin_volumes_Å3": {"Rb": 24.2, "Ba": 25.1, "Mo": 11.1, "O": 17.6}}, "ground_state": {"method": "r²SCAN", "program": "our DFT code", "energy_above_hull_meV_per_atom": 0, "magnetic_order": "none"}, "run_times": {"this_property": ["Our DFT code, r²SCAN single point with Bader charges (13 atoms, 196 k-points): 14 s on 4 vCPUs (AMD EPYC)."]}}